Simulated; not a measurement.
{"formula": "TiSe2", "space_group": "P-3m1", "property": "the elastic constants, and the bulk, shear and Young's moduli", "method": {"name": "small strains, starting from the crystal as relaxed in LDA", "program": "our DFT code", "run_in": "LDA", "as_run": ["Our DFT code strained the relaxed crystal, in LDA."], "by_quantity": ["bulk modulus: LDA, Hill's mean"], "in_general": "The cell is strained slightly along each independent direction, its atoms are relaxed, and the elastic constants are read from the stresses, in the ground state's own method and magnetic order. The moduli are Hill's means for a dense polycrystal at 0 K. They say how a perfect crystal gives at first, and nothing of when it yields or breaks. Our DFT code, VASP or ABINIT gives the forces and stresses, and our own scripts fit the constants to them. Outside our DFT code they also relax the atoms, and they correct VASP's stress for its cutoff."}, "notes": ["Our DFT code strained the relaxed crystal, in LDA."], "structure": {"cell": {"a": 3.439, "c": 5.798}, "sites": [["Ti", "1a", 0, 0, 0], ["Se", "2d", "1/3", "2/3", 0.2652]], "relaxed_in": "LDA", "starting_structure": "a measured one from the Crystallography Open Database"}, "values": {"bulk_modulus_in_GPa": 49, "shear_modulus_in_GPa": 33, "Young's_modulus_in_GPa": 80}, "notes_on_the_results": {"notes": ["Elastic constants in GPa (atoms relaxed under strains of about 2%, x along a and y in the plane of a and b): C₁₁ = 127, C₁₂ = 30.0, C₁₃ = 21.6, C₃₃ = 65.3, C₄₄ = 22.7, C₁₄ = −6.7.", "A polycrystal, by Hill's mean: bulk modulus 49.1 GPa, shear modulus 32.5 GPa, Young's modulus 80.0 GPa, Poisson's ratio 0.23."]}, "run_times": {"this_calculation": ["Our DFT code, LDA relaxation in a fixed cell for the elastic constants, 4 runs (3 atoms, 5,733 k-points): from 22 s to 43 s (both of those: 4 steps) on 16 vCPUs, summing to 2.2 min."]}}